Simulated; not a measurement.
{"formula": "Na2Tl2B10O17", "space_group": "C2/c", "property": "relaxed structure and formation energy", "method": {"name": "r²SCAN", "program": "our DFT code", "known_error": "On oxides and halides in our tests, it missed measured formation enthalpies by 0.07 eV per atom and volumes by 1% on average. Its competing phases and elements may have used any of our builds. Put on one zero, their energies agreed within 0.13 meV per atom in nine of ten, but about one magnetic run in fifty ended in another state."}, "notes": ["A learned potential took the relaxation's first steps, and DFT finished it. No distortion of lower symmetry was looked for, except any that an order of spins or orbitals brings, so the crystal may be unstable against one.", "The values with spin–orbit coupling rest on a further run, with no atom moved. All the others leave it out. In our tests on six compounds, our DFT code and VASP differed by 0.01 eV per atom on average in the coupling's effect on the formation energy.", "The hull is built from a list of measured and predicted phases of these elements, in the same method. Most of those were relaxed by a learned potential and then loosely by DFT, which in a few left the potential's cell as it was.", "Without spin–orbit coupling, which lowers free atoms of Tl, Pb, Bi and Po, the cohesive energy is too high.", "A label such as B1 counts that element's sites, in the structure's order.", "The formation energy is relative to bcc Na, hcp Tl, α-rhombohedral B and O₂ molecules.", "Our list of phases has no other structure of this formula, so none was compared.", "The gap in r²SCAN is typically 20 to 30% too narrow, by our tests.", "With spin–orbit coupling a gap in r²SCAN is usually too narrow, so it needn't be nearer the real one than the gap without."], "caution": "Some of these results are doubtful; see the notes after them.", "structure": {"cell": {"a": 21.852, "b": 6.469, "c": 10.936, "beta": 105.78}, "sites": [["Na", "8f", 0.2335, 0.0451, 0.1851], ["Tl", "8f", 0.0711, 0.1885, 0.0779], ["B", "8f", 0.0553, 0.3146, 0.7365], ["B", "8f", 0.1443, 0.3308, 0.6389], ["B", "8f", 0.1547, 0.1322, 0.8449], ["B", "8f", 0.1648, 0.2313, 0.4315], ["B", "8f", 0.1832, 0.4175, 0.0044], ["O", "4e", 0, 0.5991, 0.25], ["O", "8f", 0.0795, 0.3866, 0.6427], ["O", "8f", 0.0851, 0.1656, 0.8198], ["O", "8f", 0.1404, 0.1891, 0.5302], ["O", "8f", 0.1688, 0.0906, 0.3421], ["O", "8f", 0.1753, 0.4709, 0.1197], ["O", "8f", 0.1808, 0.2314, 0.7526], ["O", "8f", 0.1834, 0.213, 0.9758], ["O", "8f", 0.1872, 0.43, 0.4177]], "relaxed_in": "r²SCAN", "before_relaxation": {"source": "a measured one from the Crystallography Open Database", "space_group": "C2/c", "cell": {"a": 21.711, "b": 6.446, "c": 10.952, "beta": 105.9}, "sites": [["Na", "8f", 0.2321, 0.053, 0.1839], ["Tl", "8f", 0.0651, 0.1914, 0.0798], ["B", "8f", 0.0546, 0.3228, 0.7343], ["B", "8f", 0.1431, 0.3316, 0.635], ["B", "8f", 0.1525, 0.1339, 0.84], ["B", "8f", 0.1621, 0.2316, 0.4279], ["B", "8f", 0.1816, 0.4169, 0], ["O", "4e", 0, 0.5816, 0.25], ["O", "8f", 0.0777, 0.3922, 0.6395], ["O", "8f", 0.0827, 0.1715, 0.8154], ["O", "8f", 0.1375, 0.19, 0.5255], ["O", "8f", 0.1653, 0.0905, 0.3373], ["O", "8f", 0.1747, 0.4698, 0.1156], ["O", "8f", 0.1803, 0.2295, 0.7479], ["O", "8f", 0.1822, 0.2123, 0.9711], ["O", "8f", 0.185, 0.4302, 0.4137]]}}, "values": {"formation_energy_eV_per_atom": -2.425, "energy_above_hull_meV_per_atom": 0, "cohesive_energy_eV_per_atom": 6.18, "band_gap_eV": 4.69, "gap_is_direct": true, "least_direct_gap_eV": 4.69, "density_g_per_cm3": 3.73, "volume_Å3_per_atom": 12.0, "magnetic_order": "none", "formation_energy_with_spin_orbit_eV_per_atom": -2.413, "band_gap_with_spin_orbit_eV": 4.34, "least_direct_gap_with_spin_orbit_eV": 4.44, "dimensions_of_bonding": 3, "is_polar": false, "nearest_neighbours_Å": {"B–O": 1.35, "Na–O": 2.32, "Tl–O": 2.83}, "neighbours": {"Na": "8 O at 2.32 to 3.04 Å [1 more O at 3.25 Å]", "Tl": "6 O at 2.83 to 3.15 Å [1 more O at 3.45 Å]", "B1, B4 and B5": "3 O at 1.35 to 1.40 Å", "B2 and B3": "4 O at 1.43 to 1.49 Å", "O1": "2 B at 1.37 Å (132° apart)", "O2 and O3": "2 B at 1.36 to 1.49 Å (120 to 121° apart) and 1 Tl at 2.83 to 2.92 Å", "O4, O5 and O8": "2 B at 1.35 to 1.49 Å (122 to 126° apart), 1 Na at 2.50 to 2.72 Å and 1 Tl at 2.96 to 3.15 Å", "O6": "2 B at 1.36 and 1.49 Å (122° apart), 2 Na at 2.54 and 3.04 Å and 1 Tl at 2.86 Å", "O7": "2 B at 1.43 and 1.44 Å (125° apart) and 2 Na at 2.32 and 2.35 Å", "O9": "2 B at 1.39 and 1.40 Å (119° apart) and 1 Na at 2.43 Å"}, "shortest_distances_of_other_pairs_Å": {"Na–B": 2.95, "Tl–B": 3.15, "Na–Na": 3.53, "Na–Tl": 3.54, "Tl–Tl": 3.95}, "lowest_mixture_of_other_formulas": [{"formula": "Na3B7O12", "space_group": "P-1", "share_of_atoms": 0.473, "formation_energy_eV_per_atom": -2.548, "structure_is_from": "the Materials Project"}, {"formula": "TlB3O5", "space_group": "P2_12_12_1", "share_of_atoms": 0.387, "formation_energy_eV_per_atom": -2.339, "structure_is_from": "the Materials Project"}, {"formula": "Tl2B4O7", "space_group": "P-1", "share_of_atoms": 0.14, "formation_energy_eV_per_atom": -2.235, "structure_is_from": "the Materials Project"}], "energy_above_that_mixture_meV_per_atom": -2}, "measured": ["Measured at an unlisted temperature: a = 21.711 Å, b = 6.446 Å, c = 10.952 Å and β = 105.90° (Penin et al., Journal of Alloys and Compounds 363, 104, 2004; COD 1511373). The relaxed volume is 0.9% larger. In the measured cell, the relaxed fractional coordinates put every atom within 0.14 Å of its measured place.", "Measured: volume 11.89 Å³/atom (diffraction)."], "notes_on_the_results": {"notes": ["Through its 8 O, Na shares a face with 1 Tl, edges with 2 Na and 4 B, and corners with 1 Tl and 8 B. Through its 6 O, Tl shares a face with 1 Na, edges with 3 B, and corners with 1 Na and 6 B. Through its 3 to 4 O, each B shares edges with 0 to 2 Na and 0 to 1 Tl, and corners with 0 to 3 Na, 0 to 2 Tl and 3 to 4 B (B–O–B 119 to 132°).", "The relaxed crystal is itself among the listed phases, one from the Materials Project, and the Materials Project or the COD lists a sample in its space group.", "No moments survive from a start with parallel spins.", "The band gap is direct, at the zone-boundary point k = (1, 0, 0). Here k is in the reciprocal axes of the conventional cell.", "Its band edges weren't searched for again with spin–orbit coupling, so its gap with that may be too wide."]}, "run_times": {"relaxation_and_ground_state": ["The learned potential PET-MAD, first guess at the structure, which DFT may not use (62 atoms): 27 s on 4 vCPUs (AMD EPYC).", "Our DFT code, r²SCAN single point, 2 runs (62 atoms): 16 s (16 k-points, spin-polarised) and 22 s (72 k-points) on 16 vCPUs (AMD EPYC).", "Our DFT code, r²SCAN single point (62 atoms, 9 k-points): 15 s on 4 vCPUs (AMD EPYC).", "Our DFT code, r²SCAN relaxation (62 atoms, 16 k-points, 9 steps): 28 s on 16 vCPUs (AMD EPYC).", "Our DFT code, r²SCAN single point with band energies, 2 runs (62 atoms, 16 k-points): 17 s (bands at 20 k-points) and 27 s (bands at 44 k-points) on 16 vCPUs (AMD EPYC).", "Our DFT code, r²SCAN+SOC single point with band energies (62 atoms, 9 k-points, bands at 11 k-points): 34 s on 16 vCPUs (AMD EPYC).", "Together these used 41 vCPU-minutes."]}}